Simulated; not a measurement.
{"formula": "EuTiO3", "space_group": "Pm-3m", "property": "the elastic constants, and the bulk, shear and Young's moduli", "method": {"name": "small strains, starting from the crystal as relaxed in revPBE+D3", "program": "our DFT code", "run_in": "revPBE+D3", "as_run": ["Our DFT code strained the relaxed crystal, in revPBE+D3."], "in_general": "The cell is strained slightly along each independent direction, its atoms are relaxed, and the elastic constants are read from the stresses, in the ground state's own method and magnetic order. The moduli are Hill's means for a dense polycrystal at 0 K. They say how a perfect crystal gives at first, and nothing of when it yields or breaks. Our DFT code, VASP or ABINIT gives the forces and stresses, and our own scripts fit the constants to them. Outside our DFT code they also relax the atoms, and they correct VASP's stress for its cutoff.", "caveats": ["The ground state's runs didn't search the filling of the open d or f shell, so a state of lower energy, perhaps with a gap, may have been missed."]}, "notes": ["Our DFT code strained the relaxed crystal, in revPBE+D3."], "values": {"bulk_modulus_in_GPa": 181, "shear_modulus_in_GPa": 105, "Young's_modulus_in_GPa": 265}, "structure": {"cell": {"a": 3.9}, "sites": [["Eu", "1a", 0, 0, 0], ["Ti", "1b", 0.5, 0.5, 0.5], ["O", "3c", 0, 0.5, 0.5]], "relaxed_in": "revPBE+D3", "starting_structure": "a measured one from the Crystallography Open Database"}, "notes_on_the_results": {"notes": ["Elastic constants in GPa (atoms relaxed under strains of about 2%): C₁₁ = 344, C₁₂ = 98.9, C₄₄ = 95.2.", "A polycrystal, by Hill's mean: bulk modulus 181 GPa, shear modulus 105 GPa, Young's modulus 265 GPa, Poisson's ratio 0.26."]}, "run_times": {"this_calculation": ["Our DFT code, revPBE+D3 relaxation in a fixed cell for the elastic constants, 3 runs (10 atoms, 12×12×12 k-mesh, spin-polarised, 1 step): 13 to 29 s each on 16 vCPUs, summing to 66 s."]}}